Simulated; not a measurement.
{"formula": "Hf3Fe2In", "space_group": "P4/mmm", "property": "orbital make-up of the electronic states", "method": {"name": "r²SCAN, with Löwdin's projections of the states", "program": "our DFT code", "known_error": "In our tests on 61 crystals, our DFT code and VASP agreed within 0.05 eV on a centre and 1 point on a share nine times in ten, but another choice of orbitals often changes a share by 10 to 60% of itself, and typically moves a centre by 0.1 eV, or by 0.3 for an early metal's d and 0.7 for a metal's p."}, "notes": ["Our DFT code projects the states on free atoms' orbitals, made orthogonal by Löwdin's method, and our own script averages over energy, so counts and shares are approximate.", "A shell's centre is the mean energy of the middle 80% of its filled states, over all its element's atoms, and its marks are the means around their 10% and 90% points. Its count includes its share of the bonds, so a formally empty shell has one too.", "Energies are from the Fermi level, and states are counted down to −12 eV, or −17 for Hf 5d, In 5s and In 5p. A shell may have gaps between its marks, so its centre is a mean and needn't be a level. Weight in a distant band can pull a mark far out, and the centre too.", "Densities of states are of both spins, and are converged to about 5%, except beside narrow peaks and in dips. Those at the Fermi level are averaged over about 0.1 eV, so beside a steep edge they take in its tail.", "The rest of the states lies in shells that aren't named, such as most elements' outer s, or in no orbital, as between the atoms. Most metals' empty p shells aren't projected on, so their neighbours' counts and shares take in part of that weight.", "These states are calculated without spin–orbit coupling, which would split Hf 5d and In 5p.", "The remaining notes are on the crystal's structure and ground state.", "r²SCAN puts the magnetic metals Cr, Fe and Co too low in energy beside many of their compounds, so one that has been made can seem unstable, most of all where that element is among its competing phases.", "r²SCAN can give a metal moments that are too large, or that the real one lacks, and can choose the wrong order."], "structure": {"cell": {"a": 3.232, "c": 10.276}, "sites": [["Hf", "1a", 0, 0, 0], ["Hf", "2g", 0, 0, 0.2981], ["Fe", "2h", 0.5, 0.5, 0.1599], ["In", "1d", 0.5, 0.5, 0.5]], "relaxed_in": "r²SCAN", "starting_structure": "a calculated one from the Alexandria database"}, "values": {"filled_shells": {"Hf 5d": {"electrons_per_atom": 3.1, "centre_eV": -2.26, "lower_mark_eV": -4.4, "upper_mark_eV": -0.6}, "Fe 3d": {"electrons_per_atom": 6.9, "centre_eV": -1.77, "lower_mark_eV": -3.2, "upper_mark_eV": -0.6}, "In 5s": {"electrons_per_atom": 1.1, "centre_eV": -6.44, "lower_mark_eV": -8.9, "upper_mark_eV": -3.0}, "In 5p": {"electrons_per_atom": 2.4, "centre_eV": -3.11, "lower_mark_eV": -7.0, "upper_mark_eV": -0.8}}, "states_at_the_fermi_level_per_eV_per_atom": 0.57, "mean_states_per_eV_per_atom_in_ranges_from_the_fermi_level": {"−1.5 to 0 eV": 1.05, "−0.3 to 0 eV": 0.58, "0 to 0.3 eV": 0.46, "0 to 1.5 eV": 0.68}, "shares_at_the_fermi_level_percent": {"Hf 5d": 50, "Fe 3d": 31, "In 5p": 6, "the rest": 12}, "states_at_the_fermi_level_per_eV_per_atom_of_its_element": {"Hf 5d": 0.57, "Fe 3d": 0.53, "In 5s": 0.016, "In 5p": 0.2}}, "ground_state": {"method": "r²SCAN", "program": "our DFT code", "energy_above_hull_meV_per_atom": 70, "magnetic_order": "ferromagnetic"}, "notes_on_the_results": {"notes": ["Within 1.5 eV of the Fermi level the density of states, per eV and atom and averaged over about 0.1 eV, is highest (1.49) at −1.15 eV. Within 1.5 eV of the Fermi level it is lowest (0.37) at +0.25 eV."]}, "run_times": {"this_property": ["Our DFT code, r²SCAN single point with density of states (6 atoms, 484 k-points, 2,800-point k-mesh for the density of states, spin-polarised): 31 s on 16 vCPUs (AMD EPYC)."]}}